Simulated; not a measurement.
{"formula": "AgPb4O4Cl", "space_group": "P4/n", "property": "electronic permittivity and Born charges", "method": {"name": "HSE06 perturbation theory, with the ions held, on the structure from r²SCAN+rVV10", "program": "dft", "known_error": "In our tests of HSE06 on 19 crystals without moments, the electronic permittivity was typically 2% from the measured one, and at worst 35% too low."}, "notes": ["The indices and the reflectance, at normal incidence, hold well below the gap and above the vibrations, and the polarisability is by Clausius and Mossotti's relation. A single permittivity is a mean over directions, and the single index and the reflectance follow from the mean electronic permittivity. The principal indices are listed lowest first, and the birefringence is their spread.", "Tensors have x along a and y in the plane of a and b, and a Born tensor is that of the atom at its site's listed position, with a row for each direction of the field.", "The structure's stability wasn't tested in HSE06.", "The values leave out spin–orbit coupling.", "The remaining notes are on the crystal's structure and ground state.", "r²SCAN+rVV10 puts Cu's and Ag's filled d levels too high, so such a compound's gap is typically 0.8 to 1.5 eV too narrow, and can close.", "With spin–orbit coupling a gap in r²SCAN+rVV10 is usually too narrow, so it needn't be nearer the real one than the gap without."], "values": {"electronic_permittivity": 5.05, "refractive_index": 2.25, "principal_refractive_indices": [2.236, 2.236, 2.27], "birefringence": 0.034, "reflectance_below_the_gap": 0.148, "electronic_polarisability_Å3_per_formula_unit": 28.5, "electronic_permittivity_tensor": [[5.0, 0, 0], [0, 5.0, 0], [0, 0, 5.15]], "born_charges_e": [{"site": "Ag", "mean": 1.2, "tensor": [[1.19, -0.1, 0], [0.1, 1.19, 0], [0, 0, 1.23]]}, {"site": "Pb", "mean": 2.82, "tensor": [[2.57, -0.33, 0.06], [-0.31, 3.18, 0.17], [0.06, 0.05, 2.72]]}, {"site": "O", "mean": -2.68, "tensor": [[-1.87, 0.51, 0.56], [0.43, -3.61, 0.73], [0.35, 0.52, -2.56]]}, {"site": "Cl", "mean": -1.78, "tensor": [[-1.73, -0.03, 0], [0.03, -1.73, 0], [0, 0, -1.87]]}]}, "structure": {"origin_choice": 2, "cell": {"a": 8.156, "c": 6.251}, "sites": [["Ag", "2c", 0.25, 0.25, 0.0873], ["Pb", "8g", 0.063, 0.603, 0.2357], ["O", "8g", 0.0069, 0.8412, 0.081], ["Cl", "2c", 0.25, 0.25, 0.4943]], "relaxed_in": "r²SCAN+rVV10", "starting_structure": "a measured one from the Crystallography Open Database"}, "ground_state": {"method": "r²SCAN+rVV10", "program": "dft", "energy_above_hull_meV_per_atom": 11, "magnetic_order": "none"}, "run_times": {"this_property": ["HSE06 single point (20 atoms, 3×3×3 k-mesh): 19 s on 16 vCPUs (AMD EPYC).", "HSE06 DFPT permittivity and Born charges with their ground state (20 atoms, 3×3×3 k-mesh, further k-points of its own for the field's response): 1.8 min on 32 vCPUs (Intel Xeon).", "Together these used 62 vCPU-minutes."]}}